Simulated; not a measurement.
{"material": "amorphous Si₆₇Ba₃₃ oxide", "family": "silicate glasses and oxynitrides", "design": {"base": "Si", "second": "Ba", "second_percent": 33, "third": null, "third_percent": 0, "fourth": null, "fourth_percent": 0, "nitrogen": 0}, "nominal_atomic_percent": {"Ba": 12.36, "O": 62.55, "Si": 25.09}, "method": "One cell of this glass, which learned potentials quenched from the melt and DFT then relaxed. One cell's values scatter about the glass's. Springs kept the hot anions from pairing. So fast a quench leaves more disorder than a real glass has, and the composition may really crystallise or unmix. VASP then calculated the cells in r²SCAN+rVV10 at one k-point, without spin. A cell counts as relaxed if no force is over 0.15 eV/Å. A learned potential proposes how the ions follow a strain or a field, and directions in which it slides are pinned. That can leave one cell's modulus a fifth too high. The moduli are Voigt's averages, an upper bound. Neighbours are counted within 1.32 times the cation's usual distance to its three nearest anions, and their means are over the cations. The mean bond length averages each kind of bond's median. The formation energy is from the elements' crystals and molecules, whose runs had their own cutoff and k-meshes, with no correction. The electrons' responses are plain r²SCAN's. The spectrum is of independent electrons on a finer mesh, with the empty bands raised by HSE06's shift. Tauc's line is fitted where α is 30,000 to 200,000 per cm, and no gap is given where it ends well below the cells' lowest transitions. The index is at 633 nm, from ε∞ in a finite field, with that spectrum's dispersion.", "check_against_measurements": {"summary": "Against measurements on dense films and bulk glasses of oxides and oxynitrides, this method's mean error, and its root-mean-square error in a change, were: density 1% low and 5% (45 cases); Young's modulus 18% low and 21% (29 cases); index 1% high and 3% (34 cases); dielectric constant κ 3% low and 37% (76 cases); Tauc gap 13% low and 23% (31 cases, and 1 with no value). Over amorphous materials of all sorts, they were 1% high and 2% for 50 bond lengths, and 1% high and 13% for 53 coordination numbers. No formation energy or thermal conductivity was compared.", "properties": {"density": {"bar": "met", "least_change_taken_as_resolved": "12%"}, "Young's modulus": {"bar": "missed, with an error in a change of 21% (23% among films), against a bar of 11% and 64% for predicting no change", "least_change_taken_as_resolved": "26%"}, "refractive index": {"bar": "missed, with an error in a change of 4.1% among films, against a bar of 3.5% and 19% for predicting no change", "least_change_taken_as_resolved": "7%"}, "dielectric constant κ": {"bar": "missed, with an error in a change of 37% (45% among films), against a bar of 15% and 90% for predicting no change", "least_change_taken_as_resolved": "57%"}, "Tauc gap": {"bar": "missed, with an error in a change of 23%, against a bar of 9% and 39% for predicting no change", "least_change_taken_as_resolved": "26%"}, "mean bond length": {"bar": "missed, with an error in a change of 2.7% among films, against a bar of 2% and 22% for predicting no change", "least_change_taken_as_resolved": "4%"}, "mean coordination number": {"bar": "missed, with an error in a change of 13% (15% among films), against a bar of 10% and 69% for predicting no change", "least_change_taken_as_resolved": "17%"}}}, "atoms_in_the_cell": {"Ba": 13, "O": 63, "Si": 25}, "density_g_per_cm3": 3.779, "youngs_modulus_gpa": 58.648, "mean_coordination": 5.447, "mean_bond_length_angstrom": 2.26, "formation_energy_ev_per_atom": -3.14, "bulk_modulus_gpa": 40.787, "shear_modulus_gpa": 23.267, "failures": [], "structure_from_the_learned_potential": {"cubic_cell_side_angstrom": 11.586, "positions_angstrom": {"Ba": [[0.393, 9.522, 1.725], [2.042, 4.885, 10.682], [3.514, 3.182, 7.694], [0.401, 7.436, 8.265], [4.023, 8.163, 1.074], [9.451, 4.435, 9.838], [1.407, 1.688, 0.955], [9.3, 8.6, 5.365], [7.632, 0.259, 3.153], [5.551, 3.753, 1.324], [3.322, 5.967, 4.687], [8.414, 0.475, 10.956], [9.609, 1.326, 6.75]], "O": [[11.161, 6.32, 10.698], [8.542, 10.166, 1.341], [2.093, 8.224, 3.853], [2.047, 9.142, 6.39], [7.762, 7.964, 2.586], [2.842, 7.349, 10.151], [10.425, 9.796, 9.55], [3.742, 1.176, 2.844], [11.565, 11.269, 11.415], [5.682, 6.295, 2.039], [0.131, 7.583, 5.679], [9.592, 7.803, 0.695], [2.693, 0.517, 7.233], [1.949, 1.372, 9.386], [9.038, 2.481, 0.924], [10.508, 3.478, 2.978], [7.192, 6.149, 4.316], [6.689, 4.636, 10.908], [5.29, 8.315, 9.844], [9.684, 5.115, 0.942], [0.494, 2.695, 7.658], [5.959, 1.13, 0.037], [2.996, 2.046, 5.241], [7.818, 9.35, 9.45], [7.05, 8.285, 0.094], [5.057, 4.25, 5.924], [3.689, 3.767, 3.284], [0.978, 4.261, 1.217], [1.794, 4.917, 6.955], [10.865, 5.053, 7.841], [7.096, 9.955, 4.791], [6.767, 4.316, 8.346], [0.099, 9.867, 4.525], [4.675, 9.463, 5.922], [5.601, 2.213, 4.375], [0.362, 0.293, 2.839], [4.987, 10.514, 3.437], [8.221, 2.16, 8.922], [0.12, 3.039, 10.279], [9.03, 10.596, 7.415], [9.681, 5.424, 4.409], [2.843, 10.457, 1.872], [3.941, 0.212, 9.997], [7.254, 6.709, 9.432], [4.758, 5.779, 9.275], [0.623, 0.669, 5.525], [8.036, 4.19, 2.696], [1.398, 10.51, 9.245], [2.653, 6.194, 1.831], [3.632, 10.118, 8.289], [2.767, 11.138, 4.603], [11.339, 3.743, 5.527], [3.837, 7.642, 7.631], [11.019, 0.73, 9.046], [0.071, 6.734, 1.712], [6.543, 2.195, 6.852], [0.796, 5.252, 3.677], [9.511, 8.019, 7.838], [5.446, 8.007, 3.939], [9.815, 0.111, 4.487], [7.693, 3.713, 5.194], [5.506, 2.124, 9.207], [3.802, 2.695, 11.132]], "Si": [[0.49, 2.006, 9.142], [2.245, 0.638, 5.692], [9.187, 9.433, 8.479], [6.33, 5.34, 9.557], [1.216, 5.568, 2.095], [8.255, 8.614, 1.165], [6.511, 7.056, 3.128], [3.498, 11.148, 3.132], [3.972, 2.379, 3.945], [3.542, 9.16, 7.027], [0.34, 4.234, 7.005], [4.772, 1.498, 10.605], [6.899, 8.173, 10.058], [6.808, 2.663, 8.416], [11.541, 10.947, 9.864], [2.753, 11.446, 8.86], [1.145, 8.644, 5.054], [11.396, 11.493, 4.271], [5.596, 9.51, 4.604], [8.166, 4.879, 4.168], [11.029, 4.495, 4.148], [4.122, 7.33, 9.216], [9.378, 3.742, 1.799], [10.538, 6.47, 0.56], [6.178, 3.196, 5.6]]}}, "structure_relaxed_by_dft": {"cubic_cell_side_angstrom": 11.538, "positions_angstrom": {"Ba": [[0.393, 9.484, 1.72], [2.076, 4.851, 10.649], [3.501, 3.167, 7.687], [0.397, 7.388, 8.224], [4.015, 8.159, 1.08], [9.402, 4.411, 9.806], [1.417, 1.679, 0.949], [9.244, 8.537, 5.323], [7.577, 0.302, 3.088], [5.552, 3.713, 1.351], [3.314, 5.966, 4.687], [8.422, 0.45, 10.905], [9.576, 1.339, 6.711]], "O": [[11.138, 6.282, 10.641], [8.508, 10.129, 1.345], [2.088, 8.221, 3.797], [2.034, 9.112, 6.345], [7.759, 7.906, 2.582], [2.799, 7.317, 10.083], [10.377, 9.736, 9.516], [3.714, 1.2, 2.823], [11.497, 11.229, 11.378], [5.663, 6.247, 2.038], [0.145, 7.516, 5.623], [9.565, 7.784, 0.666], [2.683, 0.504, 7.211], [1.942, 1.353, 9.364], [8.971, 2.47, 0.925], [10.479, 3.469, 2.958], [7.163, 6.129, 4.332], [6.644, 4.613, 10.871], [5.253, 8.278, 9.797], [9.634, 5.105, 0.939], [0.508, 2.679, 7.631], [5.943, 1.1, 0.092], [2.972, 2.055, 5.231], [7.777, 9.323, 9.409], [7.01, 8.244, 0.102], [5.026, 4.24, 5.909], [3.652, 3.791, 3.272], [0.973, 4.245, 1.207], [1.786, 4.914, 6.975], [10.769, 5.014, 7.776], [7.08, 9.951, 4.752], [6.742, 4.283, 8.308], [0.072, 9.824, 4.508], [4.663, 9.454, 5.89], [5.574, 2.222, 4.345], [0.365, 0.302, 2.83], [4.961, 10.481, 3.392], [8.205, 2.135, 8.885], [0.109, 3.023, 10.249], [9.008, 10.557, 7.372], [9.662, 5.407, 4.41], [2.815, 10.448, 1.83], [3.933, 0.198, 9.974], [7.224, 6.681, 9.387], [4.726, 5.747, 9.222], [0.601, 0.664, 5.515], [8.006, 4.176, 2.711], [1.395, 10.443, 9.222], [2.665, 6.176, 1.786], [3.622, 10.059, 8.261], [2.748, 11.102, 4.574], [11.332, 3.703, 5.492], [3.826, 7.597, 7.566], [10.972, 0.712, 9.0], [0.075, 6.713, 1.712], [6.483, 2.159, 6.834], [0.823, 5.243, 3.663], [9.459, 7.969, 7.795], [5.431, 7.988, 3.914], [9.746, 0.128, 4.453], [7.674, 3.696, 5.215], [5.493, 2.101, 9.205], [3.789, 2.677, 11.118]], "Si": [[0.485, 1.99, 9.113], [2.224, 0.64, 5.673], [9.144, 9.388, 8.434], [6.298, 5.313, 9.512], [1.232, 5.553, 2.078], [8.227, 8.576, 1.16], [6.492, 7.018, 3.122], [3.473, 11.124, 3.101], [3.938, 2.399, 3.931], [3.528, 9.124, 6.983], [0.335, 4.212, 6.978], [4.763, 1.475, 10.601], [6.863, 8.142, 10.016], [6.781, 2.63, 8.394], [11.488, 10.886, 9.829], [2.748, 11.387, 8.838], [1.135, 8.608, 5.01], [11.326, 11.453, 4.251], [5.582, 9.496, 4.569], [8.145, 4.861, 4.186], [11.01, 4.481, 4.129], [4.089, 7.297, 9.16], [9.336, 3.732, 1.795], [10.506, 6.448, 0.547], [6.149, 3.18, 5.59]]}}, "run_times": ["melt and quench on the learned potential PET-MAD-S 1.6 (with VASP's single points, to correct its pressure), 5 runs (99 to 101 atoms): 7,138 to 9,799 s each on 4 vCPUs (AMD EPYC).", "r²SCAN+rVV10 relaxation in VASP, 6 runs (99 to 101 atoms): 345 to 860 s each on 16 vCPUs (AMD EPYC, Intel Xeon).", "r²SCAN response to a field in VASP, 4 runs (99 to 101 atoms): 882 to 2,048 s each on 16 vCPUs (AMD EPYC, Intel Xeon).", "r²SCAN+rVV10 force constants in VASP, 4 runs (99 to 101 atoms): 624 to 961 s each on 16 vCPUs (AMD EPYC, Intel Xeon).", "r²SCAN+rVV10 elastic constants in VASP, 6 runs (99 to 101 atoms): 666 to 1,556 s each on 16 vCPUs (AMD EPYC, Intel Xeon).", "HSE06 levels in VASP, 4 runs (99 to 101 atoms): 174 to 267 s each on 16 vCPUs (AMD EPYC, Intel Xeon).", "r²SCAN optical spectrum in VASP, 4 runs (99 to 101 atoms): 443 to 633 s each on 16 vCPUs (AMD EPYC, Intel Xeon).", "melt and quench on the learned potential PET-MAD-S 1.6 (101 atoms): 3,402 s on 4 vCPUs (Intel Xeon)."]}